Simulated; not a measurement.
{"material": "MgIn on AlGaN₂(0001)", "family": "contacts to nitride semiconductors", "design": {"semiconductor": "AlGaN2", "face": "(0001)", "contact": "MgIn"}, "name": "MgIn on AlGaN₂(0001)", "semiconductor": "AlGaN2", "semiconductor_face": "(0001)", "contact": "MgIn", "contact_structure": "relaxed from COD 1538230", "contact_space_group": "P4/mmm", "spin": "none, so any magnetic order is left out", "terminating_element": null, "segregated_element": null, "method": "Periodic cells of alternating semiconductor and contact, each with two interfaces and its own orientation of the contact, which takes the strain. The learned potential PET-MAD chose each cell's endings and arrangement. Our DFT code then relaxed all but the semiconductor's middle in r²SCAN (PAW, 480 eV). A barrier joins r²SCAN's Fermi level to the bulk's HSE06 band edges through the electrostatic potential in that middle, with spin–orbit coupling in the valence edge. It is the named face's, and the interface energy is the mean of that face's and the opposite one's. The interface energy is against the bulk semiconductor and the strained contact, whose strain energy is the learned potential's, at the chemical potentials given, which are in the middle of any range that is left free, and against the pure element for any added atoms. That with no reservoir has each cell at the potentials that favour it least, of those that the two crystals allow with the difference between the two mixed elements held as given. A relaxation has settled once its forces are under 0.12 eV/Å and the next step promises under 0.03 eV, or once they are under 0.35 eV/Å and two steps have gained under 0.03 eV.", "check_against_measurements": {"summary": "This method failed its comparison with measurements on such contacts. Against published electron barriers of 13 contacts on GaN and AlN, it was 1.16 eV off (root mean square), though studies of n-type and p-type layers differ by more than that among themselves. Within one study, the difference between two contacts was 1.00 eV off, which is worse than the 0.42 eV of predicting none. AlGaN₂, BN, most compounds and interface energies are unchecked. That comparison came before the search was made to favour stoichiometric faces, and a rerun of most of its cases was still worse than predicting none. The calculated gaps of GaN and AlN are 3.15 and 5.61 eV, against a measured 3.43 (Liu et al., MRS Proceedings) and 6.02 (Physical Review B 82, 075208, 2010). So these values are this method's, and aren't known to be a real contact's.", "properties": {}}, "notes": ["across this face the ordered alloy is a stack of pure planes, and each face is tried with only three of its four endings, so which parent compound's layer the contact meets, and a surplus of up to a plane, needn't be a preference", "on this polar face the barrier is rough, as the potential's slope in the semiconductor's middle is followed in a straight line to the face", "every interface is clean and at 0 K; the search lets the outer 3 to 4 Å of each crystal mix, which for a reactive metal can take up most or all of the contact, as that may be only 11 Å thick", "the search is short and can miss the lowest arrangement, and the barriers have no image lowering or band bending", "the k-mesh is shifted to leave out the zone's centre, so states at a band's very edge aren't sampled; a negative barrier means that the Fermi level lies in the band, and its size is rough", "VASP supplied the band edges' small steps from the k-mesh to the true extrema, and the spin–orbit shift", "the two mixed elements' chemical potentials differ as the energies of formation of AlN and GaN do, or as nearly as the contact allows", "in choosing the cells, any more or less N than a stoichiometric face has was priced at whichever end of the semiconductor's range of chemical potentials favours it least", "AlGaN₂ is an ordered crystal, which stands for the alloy with equal parts", "the search could add or remove outer atoms, so the element that meets the contact needn't be the one that usually ends this face"], "caution": "Some of these results are doubtful; see the notes after them.", "electron_barrier_eV": 2.43, "hole_barrier_eV": 1.76, "hse06_band_gap_eV": 4.18, "interface_energy_J_per_m2": 0.67, "interface_energy_with_no_reservoir_J_per_m2": 0.92, "values_are": "means over the cells", "cells_without_a_result": 0, "barrier_standard_error_eV": 0.19, "barrier_standard_error_is": "from the 0.27 eV by which such a contact's cells usually scatter", "chemical_potentials_against_the_elements_eV": {"Al": -2.6, "Ga": -0.65, "N": -0.65, "Mg": -0.14, "In": -0.14}, "cells": [{"contact_face": "(101)", "contact_strains_percent": [0.1, -2.1], "area_angstrom2": 34.3, "formula": "Al16Ga19In10Mg14N36", "electron_barrier_eV": 2.35, "hole_barrier_eV": 1.84, "interface_energy_J_per_m2": 0.66, "rough_electron_barrier_at_the_opposite_face_eV": 0.22, "k_mesh": [6, 6, 1], "largest_force_eV_per_angstrom": 0.015, "relaxation_settled": true, "thickest_mixed_layer_angstrom": 0.0, "contact_atoms": 24, "contact_atoms_over_3.6_angstrom_from_the_semiconductors": 16, "structure_from_the_learned_potential": {"lattice_angstrom": [[6.291, 0.0, 0.0], [-3.145, 5.448, 0.0], [1.351, -4.637, 38.11]], "species": ["Mg", "Mg", "In", "In", "Mg", "Mg", "Mg", "N", "N", "N", "N", "Ga", "Ga", "Ga", "Ga", "N", "N", "N", "N", "Al", "Al", "Al", "Al", "N", "N", "N", "N", "Ga", "Ga", "Ga", "Ga", "N", "N", "N", "N", "Al", "Al", "Al", "Al", "N", "N", "N", "N", "Ga", "Ga", "Ga", "Ga", "N", "N", "N", "N", "Al", "Al", "Al", "Al", "N", "N", "N", "N", "Ga", "Ga", "Ga", "Ga", "Al", "Al", "N", "N", "N", "N", "Al", "Al", "N", "N", "Mg", "Ga", "Ga", "Ga", "N", "N", "Mg", "Mg", "In", "In", "In", "Mg", "In", "Mg", "In", "In", "Mg", "Mg", "In", "In", "Mg", "Mg"], "cartesian_positions_angstrom": [[1.573, 4.534, -14.593], [3.154, 1.806, -14.595], [-0.05, 1.777, -14.467], [-1.591, 4.523, -14.462], [-0.021, 3.637, -12.01], [1.569, 0.884, -12.009], [3.173, 3.648, -11.989], [1.571, 2.722, -10.71], [-3.085, 5.411, -10.619], [-1.573, 2.794, -10.618], [-0.062, 5.412, -10.618], [1.57, 4.597, -9.88], [-0.05, 1.786, -9.878], [3.195, 1.785, -9.879], [-1.572, 4.54, -9.729], [1.573, 4.544, -7.942], [-0.004, 1.813, -7.942], [3.15, 1.813, -7.942], [-1.572, 4.539, -7.838], [1.573, 2.724, -7.334], [4.718, 2.714, -7.293], [3.154, 0.004, -7.293], [6.283, 0.004, -7.294], [-0.006, 0.004, -5.432], [-1.574, 2.719, -5.432], [3.149, 0.004, -5.432], [1.572, 2.725, -5.458], [1.572, 4.538, -4.744], [3.142, 1.819, -4.744], [-1.574, 4.541, -4.748], [0.002, 1.819, -4.744], [1.573, 4.54, -2.798], [3.145, 1.816, -2.798], [-1.573, 4.54, -2.798], [0.0, 1.816, -2.798], [0.0, 0.0, -2.226], [-1.573, 2.724, -2.226], [3.145, 0.0, -2.226], [1.573, 2.724, -2.226], [0.0, 0.0, -0.334], [-1.573, 2.724, -0.334], [3.145, 0.0, -0.334], [1.573, 2.724, -0.334], [1.573, 4.54, 0.334], [3.145, 1.816, 0.334], [-1.573, 4.54, 0.334], [0.0, 1.816, 0.334], [1.573, 4.54, 2.3], [3.145, 1.816, 2.3], [-1.573, 4.54, 2.3], [0.0, 1.816, 2.3], [0.0, 0.0, 2.872], [-1.573, 2.724, 2.872], [3.145, 0.0, 2.872], [1.573, 2.724, 2.872], [0.001, 0.002, 4.77], [-1.572, 2.726, 4.77], [3.143, 0.0, 4.768], [1.571, 2.724, 4.77], [1.572, 4.543, 5.42], [3.146, 1.816, 5.42], [-1.573, 4.541, 5.433], [-0.002, 1.817, 5.427], [-1.582, 2.726, 7.972], [-0.003, -0.008, 7.97], [1.573, 4.54, 7.387], [3.144, 1.817, 7.388], [-1.573, 4.54, 7.404], [0.001, 1.817, 7.407], [3.149, 0.003, 7.971], [1.58, 2.73, 7.928], [3.182, 0.023, 9.853], [1.582, 2.732, 9.856], [-1.56, 4.55, 10.578], [-0.008, 1.812, 10.359], [1.559, 4.557, 10.494], [3.151, 1.799, 10.494], [-0.034, 0.006, 9.867], [-1.585, 2.693, 9.872], [0.088, -1.744, 13.293], [-1.454, 1.002, 13.202], [1.712, 1.02, 13.184], [3.304, -1.723, 13.186], [0.044, 0.045, 15.842], [1.59, 2.754, 15.817], [-1.527, 2.761, 15.844], [3.174, 0.034, 15.798], [4.685, -0.909, 18.411], [3.107, 1.81, 18.395], [1.542, -0.913, 18.425], [-0.038, 1.82, 18.428], [2.998, -1.882, 21.018], [1.462, 0.862, 20.97], [-0.112, -1.849, 21.016], [-1.678, 0.862, 21.016]]}, "structure_relaxed_in_r2scan": {"lattice_angstrom": [[6.291, 0.0, 0.0], [-3.145, 5.448, 0.0], [1.357, -4.643, 38.139]], "species": ["Mg", "Mg", "In", "In", "Mg", "Mg", "Mg", "N", "N", "N", "N", "Ga", "Ga", "Ga", "Ga", "N", "N", "N", "N", "Al", "Al", "Al", "Al", "N", "N", "N", "N", "Ga", "Ga", "Ga", "Ga", "N", "N", "N", "N", "Al", "Al", "Al", "Al", "N", "N", "N", "N", "Ga", "Ga", "Ga", "Ga", "N", "N", "N", "N", "Al", "Al", "Al", "Al", "N", "N", "N", "N", "Ga", "Ga", "Ga", "Ga", "Al", "Al", "N", "N", "N", "N", "Al", "Al", "N", "N", "Mg", "Ga", "Ga", "Ga", "N", "N", "Mg", "Mg", "In", "In", "In", "Mg", "In", "Mg", "In", "In", "Mg", "Mg", "In", "In", "Mg", "Mg"], "cartesian_positions_angstrom": [[1.588, 4.551, -14.639], [3.162, 1.824, -14.635], [-0.023, 1.795, -14.525], [-1.566, 4.545, -14.485], [-0.031, 3.641, -12.066], [1.574, 0.874, -12.067], [3.181, 3.651, -12.049], [1.57, 2.722, -10.655], [-3.086, 5.414, -10.58], [-1.572, 2.792, -10.579], [-0.058, 5.415, -10.576], [1.572, 4.593, -9.888], [-0.046, 1.789, -9.886], [3.19, 1.789, -9.887], [-1.571, 4.541, -9.737], [1.572, 4.544, -7.922], [-0.006, 1.813, -7.921], [3.149, 1.814, -7.922], [-1.574, 4.54, -7.824], [1.572, 2.723, -7.341], [4.717, 2.715, -7.303], [3.153, 0.004, -7.304], [6.282, 0.004, -7.303], [-0.005, 0.002, -5.422], [-1.573, 2.718, -5.422], [3.15, 0.002, -5.423], [1.572, 2.724, -5.446], [1.572, 4.537, -4.75], [3.142, 1.817, -4.75], [-1.573, 4.54, -4.756], [0.002, 1.817, -4.75], [1.573, 4.54, -2.798], [3.145, 1.816, -2.798], [-1.573, 4.54, -2.798], [0.0, 1.816, -2.798], [0.0, 0.0, -2.226], [-1.573, 2.724, -2.226], [3.145, 0.0, -2.226], [1.573, 2.724, -2.226], [0.0, 0.0, -0.334], [-1.573, 2.724, -0.334], [3.145, 0.0, -0.334], [1.573, 2.724, -0.334], [1.573, 4.54, 0.334], [3.145, 1.816, 0.334], [-1.573, 4.54, 0.334], [0.0, 1.816, 0.334], [1.573, 4.54, 2.3], [3.145, 1.816, 2.3], [-1.573, 4.54, 2.3], [0.0, 1.816, 2.3], [0.0, 0.0, 2.872], [-1.573, 2.724, 2.872], [3.145, 0.0, 2.872], [1.573, 2.724, 2.872], [0.003, -0.0, 4.758], [-1.571, 2.725, 4.758], [3.145, -0.002, 4.756], [1.572, 2.722, 4.755], [1.574, 4.54, 5.427], [3.147, 1.815, 5.428], [-1.572, 4.539, 5.442], [0.0, 1.815, 5.434], [-1.577, 2.717, 7.985], [-0.005, -0.005, 7.983], [1.576, 4.537, 7.374], [3.146, 1.816, 7.376], [-1.571, 4.538, 7.399], [0.002, 1.815, 7.39], [3.156, 0.002, 7.98], [1.58, 2.726, 7.946], [3.198, 0.024, 9.843], [1.584, 2.729, 9.849], [-1.552, 4.548, 10.548], [0.001, 1.812, 10.434], [1.569, 4.551, 10.526], [3.15, 1.797, 10.519], [-0.036, 0.011, 9.862], [-1.58, 2.68, 9.867], [0.096, -1.716, 13.282], [-1.429, 1.034, 13.182], [1.725, 1.056, 13.144], [3.324, -1.679, 13.149], [0.02, 0.047, 15.789], [1.565, 2.753, 15.778], [-1.559, 2.763, 15.807], [3.154, 0.034, 15.764], [4.678, -0.903, 18.377], [3.09, 1.809, 18.352], [1.527, -0.909, 18.396], [-0.054, 1.821, 18.398], [2.97, -1.889, 21.019], [1.421, 0.865, 20.98], [-0.137, -1.852, 20.986], [-1.706, 0.86, 20.983]]}}, {"contact_face": "(101)", "contact_strains_percent": [0.1, -2.1], "area_angstrom2": 34.3, "formula": "Al16Ga20In10Mg12N37", "electron_barrier_eV": 2.5, "hole_barrier_eV": 1.68, "interface_energy_J_per_m2": 0.69, "rough_electron_barrier_at_the_opposite_face_eV": 0.72, "k_mesh": [6, 6, 1], "largest_force_eV_per_angstrom": 0.106, "relaxation_settled": true, "thickest_mixed_layer_angstrom": 2.9, "contact_atoms": 22, "contact_atoms_over_3.6_angstrom_from_the_semiconductors": 10, "structure_from_the_learned_potential": {"lattice_angstrom": [[6.291, 0.0, 0.0], [-3.145, 5.448, 0.0], [3.363, -1.243, 38.132]], "species": ["Mg", "In", "In", "N", "Mg", "Mg", "Mg", "N", "N", "N", "N", "Ga", "Ga", "Ga", "Ga", "N", "N", "N", "N", "Al", "Al", "Al", "Al", "N", "N", "N", "N", "Ga", "Ga", "Ga", "Ga", "N", "N", "N", "N", "Al", "Al", "Al", "Al", "N", "N", "N", "N", "Ga", "Ga", "Ga", "Ga", "N", "N", "N", "N", "Al", "Al", "Al", "Al", "N", "N", "N", "N", "Ga", "Ga", "Ga", "Ga", "Al", "N", "N", "N", "N", "Al", "Al", "Al", "N", "N", "N", "Ga", "Ga", "Ga", "Mg", "N", "Mg", "In", "In", "Ga", "In", "Mg", "Mg", "In", "In", "In", "Mg", "Mg", "In", "In", "Mg", "Mg"], "cartesian_positions_angstrom": [[1.975, 2.697, -14.674], [0.134, 5.388, -14.594], [0.116, 0.043, -14.568], [3.052, 1.76, -13.237], [4.6, 0.995, -12.054], [3.165, 3.482, -12.048], [1.638, 0.956, -11.988], [-3.144, 5.447, -10.725], [4.662, 2.69, -10.608], [3.144, 0.056, -10.582], [1.62, 2.696, -10.584], [1.535, 4.518, -9.89], [-0.006, 1.864, -9.883], [-1.532, 4.51, -9.883], [3.142, 1.813, -9.72], [1.573, 4.54, -7.937], [-0.002, 1.818, -7.936], [-1.571, 4.536, -7.936], [3.146, 1.816, -7.829], [3.145, 5.447, -7.334], [1.564, 2.731, -7.301], [0.002, 5.436, -7.301], [-1.564, 2.728, -7.296], [-0.001, 0.001, -5.45], [-1.569, 2.728, -5.427], [3.144, -0.006, -5.43], [1.566, 2.728, -5.43], [1.574, 4.542, -4.75], [3.144, 1.816, -4.755], [-1.576, 4.543, -4.749], [-0.0, 1.814, -4.749], [1.573, 4.54, -2.798], [3.145, 1.816, -2.798], [-1.573, 4.54, -2.798], [0.0, 1.816, -2.798], [0.0, 0.0, -2.226], [-1.573, 2.724, -2.226], [3.145, 0.0, -2.226], [1.573, 2.724, -2.226], [0.0, 0.0, -0.334], [-1.573, 2.724, -0.334], [3.145, 0.0, -0.334], [1.573, 2.724, -0.334], [1.573, 4.54, 0.334], [3.145, 1.816, 0.334], [-1.573, 4.54, 0.334], [0.0, 1.816, 0.334], [1.573, 4.54, 2.3], [3.145, 1.816, 2.3], [-1.573, 4.54, 2.3], [0.0, 1.816, 2.3], [0.0, 0.0, 2.872], [-1.573, 2.724, 2.872], [3.145, 0.0, 2.872], [1.573, 2.724, 2.872], [-0.001, -0.001, 4.819], [-1.579, 2.722, 4.775], [3.144, 0.007, 4.775], [1.577, 2.722, 4.778], [1.547, 4.529, 5.398], [3.147, 1.816, 5.443], [-1.549, 4.527, 5.401], [-0.001, 1.843, 5.395], [6.291, -0.001, 7.613], [3.146, 1.817, 7.408], [-1.564, 4.536, 7.41], [0.002, 1.827, 7.41], [1.558, 4.534, 7.426], [1.585, 2.712, 7.985], [4.71, 2.724, 8.015], [3.133, 0.016, 8.026], [4.723, 2.718, 9.863], [3.137, 0.032, 9.891], [1.589, 2.708, 9.876], [1.47, 4.516, 10.532], [-0.032, 1.904, 10.595], [3.19, 1.824, 10.556], [-1.538, 4.515, 10.809], [6.155, 0.05, 10.89], [5.926, 0.14, 12.976], [3.705, 2.628, 13.307], [0.567, 3.053, 13.213], [-0.612, 5.586, 13.462], [3.557, 4.495, 15.81], [5.139, 1.709, 15.793], [1.96, 1.721, 15.77], [0.444, 4.462, 15.924], [3.509, 2.492, 18.376], [0.372, 2.449, 18.399], [-1.193, 5.206, 18.417], [1.922, 5.193, 18.482], [3.503, 0.603, 21.096], [0.396, 0.503, 20.919], [-1.195, 3.286, 20.964], [1.901, 3.215, 21.122]]}, "structure_relaxed_in_r2scan": {"lattice_angstrom": [[6.291, 0.0, 0.0], [-3.145, 5.448, 0.0], [3.414, -1.215, 38.128]], "species": ["Mg", "In", "In", "N", "Mg", "Mg", "Mg", "N", "N", "N", "N", "Ga", "Ga", "Ga", "Ga", "N", "N", "N", "N", "Al", "Al", "Al", "Al", "N", "N", "N", "N", "Ga", "Ga", "Ga", "Ga", "N", "N", "N", "N", "Al", "Al", "Al", "Al", "N", "N", "N", "N", "Ga", "Ga", "Ga", "Ga", "N", "N", "N", "N", "Al", "Al", "Al", "Al", "N", "N", "N", "N", "Ga", "Ga", "Ga", "Ga", "Al", "N", "N", "N", "N", "Al", "Al", "Al", "N", "N", "N", "Ga", "Ga", "Ga", "Mg", "N", "Mg", "In", "In", "Ga", "In", "Mg", "Mg", "In", "In", "In", "Mg", "Mg", "In", "In", "Mg", "Mg"], "cartesian_positions_angstrom": [[1.937, 2.686, -14.662], [0.007, 5.297, -14.551], [0.026, 0.054, -14.495], [3.031, 1.764, -13.227], [4.598, 1.011, -12.128], [3.175, 3.483, -12.087], [1.611, 0.962, -12.018], [-3.137, 5.448, -10.662], [4.662, 2.694, -10.587], [3.143, 0.053, -10.558], [1.614, 2.698, -10.556], [1.537, 4.524, -9.896], [-0.01, 1.861, -9.883], [-1.534, 4.513, -9.881], [3.141, 1.812, -9.739], [1.572, 4.54, -7.918], [-0.005, 1.819, -7.915], [-1.572, 4.535, -7.913], [3.145, 1.816, -7.824], [3.143, 5.447, -7.338], [1.563, 2.731, -7.31], [0.001, 5.437, -7.308], [-1.567, 2.728, -7.301], [-0.0, 0.0, -5.44], [-1.57, 2.726, -5.418], [3.145, -0.006, -5.422], [1.567, 2.726, -5.423], [1.574, 4.541, -4.753], [3.143, 1.815, -4.758], [-1.576, 4.542, -4.752], [-0.0, 1.813, -4.752], [1.573, 4.54, -2.798], [3.145, 1.816, -2.798], [-1.573, 4.54, -2.798], [0.0, 1.816, -2.798], [0.0, 0.0, -2.226], [-1.573, 2.724, -2.226], [3.145, 0.0, -2.226], [1.573, 2.724, -2.226], [0.0, 0.0, -0.334], [-1.573, 2.724, -0.334], [3.145, 0.0, -0.334], [1.573, 2.724, -0.334], [1.573, 4.54, 0.334], [3.145, 1.816, 0.334], [-1.573, 4.54, 0.334], [0.0, 1.816, 0.334], [1.573, 4.54, 2.3], [3.145, 1.816, 2.3], [-1.573, 4.54, 2.3], [0.0, 1.816, 2.3], [0.0, 0.0, 2.872], [-1.573, 2.724, 2.872], [3.145, 0.0, 2.872], [1.573, 2.724, 2.872], [0.012, 0.006, 4.755], [-1.56, 2.732, 4.756], [3.157, 0.005, 4.755], [1.585, 2.732, 4.756], [1.586, 4.55, 5.434], [3.16, 1.822, 5.428], [-1.561, 4.549, 5.438], [0.013, 1.822, 5.43], [6.319, 0.019, 7.993], [3.173, 1.829, 7.375], [-1.549, 4.559, 7.388], [0.029, 1.83, 7.378], [1.598, 4.558, 7.387], [1.604, 2.738, 7.939], [4.747, 2.742, 7.974], [3.168, 0.018, 7.99], [4.761, 2.727, 9.835], [3.2, 0.044, 9.868], [1.623, 2.748, 9.832], [1.601, 4.575, 10.454], [0.027, 1.856, 10.469], [3.212, 1.844, 10.467], [-1.537, 4.559, 10.627], [6.303, 0.051, 9.879], [5.158, -0.222, 13.264], [3.351, 2.319, 13.21], [0.264, 2.63, 13.126], [-1.331, 5.144, 13.547], [3.362, 4.38, 15.894], [4.951, 1.685, 15.801], [1.781, 1.645, 15.745], [0.274, 4.4, 15.852], [3.384, 2.496, 18.399], [0.252, 2.458, 18.387], [-1.303, 5.207, 18.426], [1.798, 5.202, 18.516], [3.403, 0.613, 21.161], [0.305, 0.524, 20.918], [-1.295, 3.309, 20.982], [1.813, 3.235, 21.166]]}}], "notes_on_the_results": {"notes": ["in 1 of its 2 cells the two crystals have mixed, so the interface isn't abrupt: the barrier there is that of the mixed layer found, and not of the contact's own crystal and face, and the interface energy includes the heat of that reaction, as far as this thin cell and short search let it go", "the search could add or remove atoms at the chemical potentials given, as if from a reservoir, and the interface energy includes what that gained; had the two crystals been their only source, with pure elements left over or the alloy's proportions shifted, the same cells would give 0.92 J/m², or less if those elements reacted in turn"]}, "run_times": ["structure search with the learned potential PET-MAD, 2 runs (95 atoms): 366 to 420 s each on 16 vCPUs (AMD EPYC).", "r²SCAN relaxation in our DFT code, 2 runs (95 atoms): 275 to 525 s each on 16 vCPUs (Intel Xeon).", "r²SCAN single point in our DFT code (95 atoms): 438 s on 16 vCPUs (Intel Xeon).", "r²SCAN single point in our DFT code (95 atoms): 118 s on 16 vCPUs (Intel Xeon)."]}